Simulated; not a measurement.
{"material": "Fd-3m NdPt₂(110) on Cmcm ZrSi₂(001)", "family": "joints between two conductors", "design": {"substrate": "ZrSi2", "film": "NdPt2", "fit": 1}, "method": "One abrupt interface between two stoichiometric slabs in vacuum, at 0 K, with the film strained to the substrate. Indices are on the axes of each space group's standard setting. Each crystal was relaxed beforehand in r²SCAN+rVV10 in VASP. The learned potential PET-MAD ranked its faces and endings, and with D3 chose the arrangement, and but for magnetic metals and some other magnets set the film's thinning and inner displacements and each slab's far face, which DFT holds as they are. r²SCAN+rVV10 in our DFT code (PAW, 480 eV, dipole correction) relaxed up to 6 Å on each side of the interface, and the same atoms of each slab alone, for up to three pairs of endings. The values are those of the pair with the highest work of separation less the cost of its two cuts, which is the potential's less what the bare slabs gain in DFT.", "check_against_measurements": {"summary": "The works were compared with published values for 30 pairs. The 6 pairs of solid elements, whose values rest on estimated surface energies, were 0.27 J/m² off (root mean square), but the 24 of a metal on a carbide, nitride or boride, mostly measured as liquid drops and then raised by 28% (the median by which the solid metals' calculated surface energies exceed their liquids' measured surface tensions), were 1.3 J/m² too high on average, and their differences hardly beat predicting none (1.15 against 1.26 J/m²). The work functions of 41 faces, nearly all of elements, were 0.31 eV off, and 0.11 eV too low on average. Works between other compounds, and the distance, are unchecked. About a fifth of the library was added after this comparison: most of its magnets, ordered alloys and semimetals, every crystal of over 24 atoms, and those with Pr, Nd or a noble gas.", "properties": {"work of separation": {"bar": "missed, with an error in a change of 1.18 J/m², against a bar of 0.45 and 1.44 for predicting no change", "least_change_taken_as_resolved": "1.45 J/m²"}, "contact potential": {"bar": "missed, with an error in a change of 0.41 eV, against a bar of 0.30 and 0.82 for predicting no change", "least_change_taken_as_resolved": "0.45 eV"}}}, "warnings": ["The 4f electrons of Nd are held in the core, as for a trivalent atom, by pslibrary's PAW files with an added f projector that was set by agreement with VASP.", "Nothing tests how far the two crystals would react in time, or whether this interface could be grown. Other faces, endings or oxygen contents can give very different values."], "caution": "Some of these results are doubtful; see the notes after them.", "substrate": {"formula": "ZrSi2", "space_group": "Cmcm", "lattice_lengths_A": [3.682, 14.811, 3.664], "face": "(001)", "cells_in_the_ending": 1, "outer_planes_before_relaxing": "ZrSi₂, ZrSi₂ at 1.8 Å", "on_the_relaxed_bare_face": "each element's outermost atom lies at a depth of 0.0 Å for Si and 0.2 Å for Zr", "bare_work_function_eV": 4.44}, "film": {"formula": "NdPt2", "space_group": "Fd-3m", "lattice_lengths_A": [7.74, 7.74, 7.74], "face": "(110)", "cells_in_the_ending": 1, "outer_planes_before_relaxing": "Pt, Nd₂Pt₂ at 1.4 Å, Pt₂ at 2.7 Å (the cut goes through a plane of Pt₂, and leaves it partly filled, with Pt)", "on_the_relaxed_bare_face": "each element's outermost atom lies at a depth of 0.0 Å for Pt and 0.7 Å for Nd", "note": "The lattice lengths are the unstrained crystal's, and the bare levels the strained film's.", "bare_work_function_eV": 3.94}, "fit": "2 cells of NdPt₂(110) on 3 of ZrSi₂(001), with [1-1-2] along [310], in 81.8 Å² and 123 atoms; the film is strained by +0.9% and −4.3% in the plane and +2.5% along its normal", "values": {"work_of_separation_J_per_m2": 3.07, "shortest_distance_across_A": 2.33, "contact_potential_eV": -0.51}, "standard_errors": {}, "definitions": {"work_of_separation_J_per_m2": "The energy to part the interface into two relaxed slabs, with the film still strained.", "shortest_distance_across_A": "The shortest distance between an atom of the substrate and one of the film.", "contact_potential_eV": "The film's work function less the substrate's, on the bare faces that join."}, "search": ["the learned potential PET-MAD, with D3's dispersion, relaxed 32 placings of 3 pairs of endings, and has a work of separation of 3.27 J/m² for this one", "ZrSi₂ ends, before relaxing and in one cell of its face, in ZrSi₂, ZrSi₂ at 1.8 Å", "NdPt₂ ends, before relaxing and in one cell of its face, in Pt, Nd₂Pt₂ at 1.4 Å, Pt₂ at 2.7 Å (the cut goes through a plane of Pt₂, and leaves it partly filled, with Pt)", "the potential has no spin, and was given La in place of Nd"], "other_endings": ["in the same DFT with NdPt₂ ending in Pt₂, Nd₂Pt₂ at 1.4 Å, Pt₂ at 2.7 Å, which ranks 0.22 J/m² behind: contact potential −1.02 eV and work of separation 2.89 J/m², with a bare work function of 3.43 eV for NdPt₂ and Pt–Si nearest across (its joined cell's furthest atom, of Nd, moved 0.97 Å; less sure, for a rearranged bare slab)", "in the same DFT with NdPt₂ ending in Nd₂Pt₂, Pt₂ at 1.4 Å, Nd₂Pt₂ at 2.7 Å, which ranks 0.67 J/m² behind: contact potential −1.41 eV and work of separation 2.47 J/m², with a bare work function of 3.04 eV for NdPt₂ and Pt–Si nearest across (its joined cell's furthest atom, of Nd, moved 0.93 Å; less sure, for a rearranged bare slab)"], "bonding": "shortest distance across 2.33 Å (Pt–Si, the film's atom first); contacts within 1.17 times their covalent radii and 0.7 Å of both atoms' shortest: Pt–Si 13.4 per nm² at 2.33–2.50 Å, Pt–Zr 6.1 per nm² at 2.83–3.08 Å, Nd–Si 6.1 per nm² at 2.96–3.01 Å, Nd–Zr 1.2 per nm² at 3.34 Å", "structure": {"cell_A": [[5.523, 7.406, 0.0], [-5.523, 7.406, 0.0], [0.0, 0.0, 40.32]], "symbols": "Zr Si Si Zr Si Si Zr Si Si Zr Si Si Zr Si Si Zr Si Si Zr Si Si Zr Si Si Zr Si Si Zr Si Si Zr Si Si Zr Si Si Zr Si Si Zr Si Si Zr Si Si Zr Si Si Zr Si Si Zr Si Si Zr Si Si Zr Si Si Zr Si Si Pt Nd Nd Pt Pt Pt Pt Nd Nd Pt Pt Pt Pt Nd Nd Pt Pt Pt Pt Nd Nd Pt Pt Pt Pt Nd Nd Pt Pt Pt Pt Nd Nd Pt Pt Pt Pt Nd Nd Pt Pt Pt Pt Nd Nd Pt Pt Pt Pt Nd Nd Pt Pt Pt Pt Nd Nd Pt Pt Pt", "substrate_atoms": 63, "positions_from_the_learned_potential_A": [[1.84, 8.95, 7.31], [-3.68, 6.88, 7.07], [0.0, 11.03, 7.38], [0.0, 13.27, 8.99], [0.0, 8.13, 9.06], [1.84, 11.11, 9.02], [1.84, 8.97, 10.9], [-3.68, 6.6, 10.88], [0.0, 11.12, 10.92], [0.0, 13.25, 12.72], [0.0, 8.18, 12.72], [1.84, 11.11, 12.72], [1.81, 8.96, 14.56], [-3.67, 6.61, 14.54], [0.0, 11.1, 14.5], [0.0, 13.28, 16.31], [-0.0, 8.04, 16.59], [1.8, 11.11, 16.36], [1.94, 8.97, 18.28], [-3.68, 6.83, 18.24], [0.0, 11.12, 18.09], [-1.84, 8.95, 7.31], [3.69, 6.88, 7.07], [1.84, 3.62, 7.38], [1.84, 5.86, 8.99], [-3.68, 8.13, 9.06], [-1.84, 11.11, 9.02], [-1.84, 8.97, 10.9], [3.68, 6.6, 10.88], [1.84, 3.71, 10.92], [1.84, 5.84, 12.72], [-3.68, 8.18, 12.72], [-1.84, 11.11, 12.72], [-1.81, 8.96, 14.56], [3.67, 6.6, 14.53], [1.85, 3.71, 14.53], [1.87, 5.88, 16.41], [-3.66, 8.18, 16.33], [-1.8, 11.11, 16.36], [-1.93, 8.97, 18.29], [3.68, 6.83, 18.24], [1.95, 3.54, 18.02], [0.0, 1.54, 7.31], [0.0, 6.88, 7.07], [-1.84, 3.62, 7.38], [-1.84, 5.86, 8.99], [3.68, 8.13, 9.06], [0.0, 3.7, 9.02], [0.0, 1.57, 10.9], [0.0, 6.6, 10.88], [-1.84, 3.71, 10.92], [-1.84, 5.84, 12.72], [3.68, 8.18, 12.72], [-0.0, 3.7, 12.72], [0.0, 1.55, 14.52], [0.0, 6.67, 14.6], [-1.85, 3.71, 14.53], [-1.87, 5.88, 16.41], [3.67, 8.18, 16.33], [-0.0, 3.7, 16.22], [-0.0, 1.52, 18.05], [-0.0, 6.99, 19.05], [-1.95, 3.54, 18.02], [0.01, 13.22, 33.25], [0.0, 3.04, 32.59], [2.76, 5.36, 32.59], [-4.12, 7.97, 31.92], [4.12, 7.97, 31.92], [-2.76, 10.16, 31.21], [0.0, 13.49, 30.61], [-2.76, 6.93, 29.32], [-0.0, 1.54, 29.35], [-1.39, 4.17, 29.35], [1.39, 4.17, 29.35], [0.0, 13.4, 27.86], [-2.76, 9.7, 27.94], [0.0, 3.24, 26.48], [2.76, 5.1, 26.48], [-4.14, 7.87, 26.48], [4.15, 7.87, 26.48], [-2.74, 9.7, 25.03], [-0.0, 13.41, 25.04], [-2.8, 6.88, 23.55], [-0.01, 1.34, 23.68], [-1.39, 4.17, 23.65], [1.38, 4.16, 23.66], [-0.0, 13.53, 22.17], [-2.84, 9.73, 22.17], [0.0, 3.09, 21.01], [2.58, 5.21, 20.52], [-4.07, 7.94, 20.44], [4.07, 7.95, 20.44], [0.0, 13.15, 19.35], [0.01, 5.81, 33.25], [0.0, 10.45, 32.59], [-2.76, 5.36, 32.59], [1.41, 7.97, 31.92], [-1.4, 7.97, 31.92], [2.77, 10.16, 31.21], [0.0, 6.08, 30.61], [2.76, 6.93, 29.32], [-0.0, 8.94, 29.35], [-1.39, 11.58, 29.35], [1.39, 11.58, 29.35], [0.0, 5.99, 27.86], [2.76, 9.7, 27.94], [0.0, 10.64, 26.48], [-2.76, 5.1, 26.48], [1.38, 7.87, 26.48], [-1.38, 7.87, 26.48], [2.75, 9.7, 25.03], [0.0, 5.98, 25.11], [2.78, 6.88, 23.56], [-0.01, 8.76, 23.74], [-1.4, 11.58, 23.58], [1.38, 11.57, 23.58], [0.0, 6.04, 22.31], [2.84, 9.73, 22.18], [0.0, 10.59, 21.03], [-2.59, 5.2, 20.52], [1.36, 7.91, 20.84], [-1.37, 7.9, 20.85], [0.0, 4.73, 18.5]], "relaxed_positions_A": [[1.84, 8.95, 7.31], [-3.68, 6.88, 7.07], [0.0, 11.03, 7.38], [0.0, 13.27, 8.99], [0.0, 8.13, 9.06], [1.84, 11.11, 9.02], [1.84, 8.97, 10.9], [-3.68, 6.6, 10.88], [0.0, 11.12, 10.92], [0.0, 13.25, 12.72], [0.0, 8.18, 12.72], [1.84, 11.11, 12.72], [1.81, 8.94, 14.57], [-3.67, 6.62, 14.54], [0.0, 11.1, 14.52], [-0.0, 13.29, 16.32], [-0.0, 8.02, 16.57], [1.81, 11.1, 16.37], [1.89, 8.94, 18.28], [-3.68, 6.78, 18.28], [-0.0, 11.09, 18.1], [-1.84, 8.95, 7.31], [3.69, 6.88, 7.07], [1.84, 3.62, 7.38], [1.84, 5.86, 8.99], [-3.68, 8.13, 9.06], [-1.84, 11.11, 9.02], [-1.84, 8.97, 10.9], [3.68, 6.6, 10.88], [1.84, 3.71, 10.92], [1.84, 5.84, 12.72], [-3.68, 8.18, 12.72], [-1.84, 11.11, 12.72], [-1.81, 8.94, 14.57], [3.67, 6.62, 14.54], [1.86, 3.72, 14.56], [1.87, 5.87, 16.43], [-3.67, 8.16, 16.37], [-1.81, 11.1, 16.37], [-1.89, 8.94, 18.28], [3.68, 6.78, 18.28], [2.02, 3.55, 18.14], [0.0, 1.54, 7.31], [0.0, 6.88, 7.07], [-1.84, 3.62, 7.38], [-1.84, 5.86, 8.99], [3.68, 8.13, 9.06], [0.0, 3.7, 9.02], [0.0, 1.57, 10.9], [0.0, 6.6, 10.88], [-1.84, 3.71, 10.92], [-1.84, 5.84, 12.72], [3.68, 8.18, 12.72], [0.0, 3.7, 12.72], [-0.0, 1.54, 14.55], [-0.0, 6.66, 14.61], [-1.86, 3.72, 14.56], [-1.87, 5.87, 16.43], [3.67, 8.16, 16.37], [-0.0, 3.69, 16.24], [-0.0, 1.5, 18.11], [-0.0, 6.89, 19.08], [-2.02, 3.55, 18.14], [0.0, 13.21, 33.11], [0.0, 3.03, 32.45], [2.76, 5.35, 32.45], [-4.12, 7.96, 31.78], [4.12, 7.96, 31.78], [-2.76, 10.15, 31.07], [-0.0, 13.48, 30.47], [-2.77, 6.92, 29.18], [-0.0, 1.53, 29.2], [-1.4, 4.16, 29.21], [1.39, 4.16, 29.21], [-0.0, 13.38, 27.72], [-2.76, 9.69, 27.79], [-0.0, 3.23, 26.34], [2.76, 5.09, 26.34], [-4.15, 7.86, 26.34], [4.15, 7.86, 26.34], [-2.74, 9.71, 24.96], [-0.0, 13.39, 24.96], [-2.79, 6.91, 23.47], [-0.0, 1.32, 23.68], [-1.39, 4.15, 23.61], [1.39, 4.15, 23.61], [-0.0, 13.54, 22.15], [-2.83, 9.71, 22.13], [-0.0, 3.08, 21.06], [2.61, 5.15, 20.57], [-4.07, 7.91, 20.47], [4.07, 7.92, 20.47], [-0.0, 13.1, 19.39], [0.0, 5.8, 33.11], [0.0, 10.43, 32.45], [-2.76, 5.35, 32.45], [1.41, 7.96, 31.78], [-1.41, 7.96, 31.78], [2.76, 10.15, 31.07], [-0.0, 6.07, 30.47], [2.76, 6.92, 29.18], [-0.0, 8.93, 29.2], [-1.4, 11.57, 29.21], [1.39, 11.57, 29.21], [-0.0, 5.98, 27.72], [2.76, 9.69, 27.79], [-0.0, 10.63, 26.34], [-2.76, 5.09, 26.34], [1.38, 7.86, 26.34], [-1.38, 7.86, 26.34], [2.73, 9.71, 24.96], [-0.0, 5.96, 25.01], [2.79, 6.91, 23.47], [-0.0, 8.74, 23.68], [-1.39, 11.57, 23.51], [1.39, 11.57, 23.51], [-0.0, 6.02, 22.27], [2.83, 9.71, 22.13], [-0.0, 10.61, 21.03], [-2.61, 5.14, 20.57], [1.36, 7.88, 20.85], [-1.37, 7.88, 20.85], [-0.0, 4.63, 18.53]], "largest_force_eV_per_A": 0.017}, "notes_on_the_results": {"warnings": ["The joined cell has rearranged, moving an atom of Pt in NdPt₂ by 1.6 Å, and another search could end elsewhere."]}, "run_times": ["structure search with the learned potential PET-MAD and D3 (123 atoms): 243 s on 16 vCPUs (Intel Xeon).", "r²SCAN+rVV10 relaxation of a slab in our DFT code, 7 runs (60 to 123 atoms): 50 to 643 s each on 16 vCPUs (AMD EPYC, Intel Xeon).", "r²SCAN+rVV10 single point of a slab in our DFT code, 7 runs (60 to 123 atoms): 24 to 626 s each on 16 vCPUs (AMD EPYC, Intel Xeon)."]}